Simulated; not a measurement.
{"series": "Ions by the loss of NMe2 from MF(NMe2), in the gas", "what_changes": "the central atom, M", "about": "These values are gathered from the members' own records, and the series may have further members that aren't given here. A pair of members is compared in the methods that have both. The methods disagree on it if two put it in opposite orders, each by more than any stated margin, and it's otherwise too close to tell if one is within that margin. Signs are counted likewise. A percentage is null where the mean size is within the margin. Agreement between methods doesn't show that they're right.", "quantities": [{"quantity": "the threshold at 0 K of dissociative attachment, with the electron on what is lost, in eV", "methods_and_checks": ["A threshold is the least energy that an electron has to bring for the parts at rest, with no barrier or resonance calculated, and a negative one means that the step gives out energy. Single points in PySCF, in a triple-zeta basis with diffuse functions (quadruple zeta for CCSD(T)), on ωB97X-D3(BJ) structures, with a shared spin–orbit shift and, unless the value is vertical, zero-point energy. A member may never have been made. Each ion has the lowest form that any start reached. Other isomers weren't searched for, and may lie lower. Thresholds of attachment aren't checked against measurements."], "members": [{"member": "e⁻ + TiF(NMe2) → TiF + NMe2⁻", "ωB97M-V": 2.98, "PBE0-D3(BJ)": 3.02, "r²SCAN-D4": 3.08, "B2GP-PLYP-D3(BJ)": 3.14, "CCSD(T)": 3.28}, {"member": "e⁻ + ZrF(NMe2) → ZrF + NMe2⁻", "note": "The methods disagree on the spin of ZrF(NMe2): the singlet is lower in ωB97M-V, by up to 0.04 eV. The relaxed ZrF(NMe2) is taken as the triplet in every method. The methods disagree on the spin of ZrF: the quartet is lower in PBE0-D3(BJ) and r²SCAN-D4, by up to 0.18 eV. The relaxed ZrF is taken as the doublet in every method. Its own record has more doubts.", "ωB97M-V": 3.2, "PBE0-D3(BJ)": 3.59, "r²SCAN-D4": 3.45, "B2GP-PLYP-D3(BJ)": 3.45, "CCSD(T)": 3.23}, {"member": "e⁻ + HfF(NMe2) → HfF + NMe2⁻", "ωB97M-V": 3.36, "PBE0-D3(BJ)": 3.42, "r²SCAN-D4": 3.27, "B2GP-PLYP-D3(BJ)": 3.56, "CCSD(T)": 3.48}, {"member": "e⁻ + SiF(NMe2) → SiF + NMe2⁻", "ωB97M-V": 3.74, "PBE0-D3(BJ)": 3.63, "r²SCAN-D4": 3.57, "B2GP-PLYP-D3(BJ)": 3.71, "CCSD(T)": 3.71}], "agreement": {"margin": 0.05, "all methods": {"on_each_member's_sign": {"agree": 4, "disagree": 0}, "on_each_pair's_order": {"agree": 3, "disagree": 1, "too_close_to_tell": 2}}, "PBE0-D3(BJ) against ωB97M-V": {"on_each_member's_sign": {"agree": 4, "disagree": 0}, "on_each_pair's_order": {"agree": 4, "disagree": 1, "too_close_to_tell": 1}, "mean_difference": 0.095, "mean_absolute_difference_as_percent_of_the_mean_size": 4.5, "mean_absolute_difference_in_changes_between_members_as_percent_of_their_mean_size": 62.3}, "r²SCAN-D4 against ωB97M-V": {"on_each_member's_sign": {"agree": 4, "disagree": 0}, "on_each_pair's_order": {"agree": 5, "disagree": 1}, "mean_difference": 0.0225, "mean_absolute_difference_as_percent_of_the_mean_size": 4.6, "mean_absolute_difference_in_changes_between_members_as_percent_of_their_mean_size": 59.4}, "B2GP-PLYP-D3(BJ) against ωB97M-V": {"on_each_member's_sign": {"agree": 4, "disagree": 0}, "on_each_pair's_order": {"agree": 6, "disagree": 0}, "mean_difference": 0.145, "mean_absolute_difference_as_percent_of_the_mean_size": 4.8, "mean_absolute_difference_in_changes_between_members_as_percent_of_their_mean_size": 36.1}, "CCSD(T) against ωB97M-V": {"on_each_member's_sign": {"agree": 4, "disagree": 0}, "on_each_pair's_order": {"agree": 5, "disagree": 0, "too_close_to_tell": 1}, "mean_difference": 0.105, "mean_absolute_difference_as_percent_of_the_mean_size": 3.6, "mean_absolute_difference_in_changes_between_members_as_percent_of_their_mean_size": 44.3}}}, {"quantity": "the threshold at 0 K of dissociative ionisation, in eV", "methods_and_checks": ["A threshold is the least energy that an electron has to bring for the parts at rest, with no barrier or resonance calculated, and a negative one means that the step gives out energy. Single points in PySCF, in a triple-zeta basis with diffuse functions (quadruple zeta for CCSD(T)), on ωB97X-D3(BJ) structures, with a shared spin–orbit shift and, unless the value is vertical, zero-point energy. A member may never have been made. Each ion has the lowest form that any start reached. Other isomers weren't searched for, and may lie lower. The check that follows covers only the members that are marked as within it. On 16 measured thresholds of dissociative ionisation (of halomethanes, three hydrides and three carbonyls), ωB97M-V is off by a mean of 0.25 eV (2.1%), which passes the limit of 3% that was set beforehand, as do its trends."], "members": [{"member": "e⁻ + TiF(NMe2) → TiF⁺ + NMe2 + 2 e⁻", "note": "ωB97M-V is 0.45 eV from CCSD(T) for this value, so the main value is unsure.", "ωB97M-V": 10.27, "PBE0-D3(BJ)": 10.42, "r²SCAN-D4": 10.62, "B2GP-PLYP-D3(BJ)": 10.49, "CCSD(T)": 10.72}, {"member": "e⁻ + ZrF(NMe2) → ZrF⁺ + NMe2 + 2 e⁻", "note": "The methods disagree on the spin of ZrF(NMe2): the singlet is lower in ωB97M-V, by up to 0.04 eV. The relaxed ZrF(NMe2) is taken as the triplet in every method.", "ωB97M-V": 10.43, "PBE0-D3(BJ)": 10.54, "r²SCAN-D4": 10.49, "B2GP-PLYP-D3(BJ)": 10.61, "CCSD(T)": 10.64}, {"member": "e⁻ + HfF(NMe2) → HfF⁺ + NMe2 + 2 e⁻", "note": "In ωB97M-V, HfF⁺ is a mixture of spins (⟨S²⟩ is 0.38, against 0.00 for a pure singlet), and no energy is corrected for that.", "ωB97M-V": 10.97, "PBE0-D3(BJ)": 10.94, "r²SCAN-D4": 10.69, "B2GP-PLYP-D3(BJ)": 11.18, "CCSD(T)": 11.21}, {"member": "e⁻ + SiF(NMe2) → SiF⁺ + NMe2 + 2 e⁻", "ωB97M-V": 11.37, "PBE0-D3(BJ)": 11.55, "r²SCAN-D4": 11.54, "B2GP-PLYP-D3(BJ)": 11.51, "CCSD(T)": 11.58}], "agreement": {"margin": 0.05, "all methods": {"on_each_member's_sign": {"agree": 4, "disagree": 0}, "on_each_pair's_order": {"agree": 5, "disagree": 1}}, "PBE0-D3(BJ) against ωB97M-V": {"on_each_member's_sign": {"agree": 4, "disagree": 0}, "on_each_pair's_order": {"agree": 6, "disagree": 0}, "mean_difference": 0.103, "mean_absolute_difference_as_percent_of_the_mean_size": 1.1, "mean_absolute_difference_in_changes_between_members_as_percent_of_their_mean_size": 17.4}, "r²SCAN-D4 against ωB97M-V": {"on_each_member's_sign": {"agree": 4, "disagree": 0}, "on_each_pair's_order": {"agree": 5, "disagree": 1}, "mean_difference": 0.075, "mean_absolute_difference_as_percent_of_the_mean_size": 2.0, "mean_absolute_difference_in_changes_between_members_as_percent_of_their_mean_size": 52.1}, "B2GP-PLYP-D3(BJ) against ωB97M-V": {"on_each_member's_sign": {"agree": 4, "disagree": 0}, "on_each_pair's_order": {"agree": 6, "disagree": 0}, "mean_difference": 0.188, "mean_absolute_difference_as_percent_of_the_mean_size": 1.7, "mean_absolute_difference_in_changes_between_members_as_percent_of_their_mean_size": 7.0}, "CCSD(T) against ωB97M-V": {"on_each_member's_sign": {"agree": 4, "disagree": 0}, "on_each_pair's_order": {"agree": 5, "disagree": 1}, "mean_difference": 0.278, "mean_absolute_difference_as_percent_of_the_mean_size": 2.6, "mean_absolute_difference_in_changes_between_members_as_percent_of_their_mean_size": 19.5}}}, {"quantity": "the threshold at 0 K of dissociative attachment, with the electron on what remains, in eV", "methods_and_checks": ["A threshold is the least energy that an electron has to bring for the parts at rest, with no barrier or resonance calculated, and a negative one means that the step gives out energy. Single points in PySCF, in a triple-zeta basis with diffuse functions (quadruple zeta for CCSD(T)), on ωB97X-D3(BJ) structures, with a shared spin–orbit shift and, unless the value is vertical, zero-point energy. A member may never have been made. Each ion has the lowest form that any start reached. Other isomers weren't searched for, and may lie lower. Thresholds of attachment aren't checked against measurements."], "members": [{"member": "e⁻ + TiF(NMe2) → TiF⁻ + NMe2", "ωB97M-V": 2.48, "PBE0-D3(BJ)": 2.62, "r²SCAN-D4": 2.76, "B2GP-PLYP-D3(BJ)": 2.69, "CCSD(T)": 2.71}, {"member": "e⁻ + ZrF(NMe2) → ZrF⁻ + NMe2", "note": "The methods disagree on the spin of ZrF(NMe2): the singlet is lower in ωB97M-V, by up to 0.04 eV. The relaxed ZrF(NMe2) is taken as the triplet in every method. In the reference determinant of B2GP-PLYP-D3(BJ), ZrF⁻ is a mixture of spins (⟨S²⟩ is 2.21, against 2.00 for a pure triplet), which makes B2GP-PLYP-D3(BJ) less sure.", "ωB97M-V": 2.88, "PBE0-D3(BJ)": 3.0, "r²SCAN-D4": 3.0, "B2GP-PLYP-D3(BJ)": 3.2, "CCSD(T)": 2.96}, {"member": "e⁻ + HfF(NMe2) → HfF⁻ + NMe2", "ωB97M-V": 3.84, "PBE0-D3(BJ)": 3.6, "r²SCAN-D4": 3.38, "B2GP-PLYP-D3(BJ)": 3.98, "CCSD(T)": 3.88}, {"member": "e⁻ + SiF(NMe2) → SiF⁻ + NMe2", "ωB97M-V": 3.47, "PBE0-D3(BJ)": 3.08, "r²SCAN-D4": 2.94, "B2GP-PLYP-D3(BJ)": 3.41, "CCSD(T)": 3.39}], "agreement": {"margin": 0.05, "all methods": {"on_each_member's_sign": {"agree": 4, "disagree": 0}, "on_each_pair's_order": {"agree": 5, "disagree": 1}}, "PBE0-D3(BJ) against ωB97M-V": {"on_each_member's_sign": {"agree": 4, "disagree": 0}, "on_each_pair's_order": {"agree": 6, "disagree": 0}, "mean_difference": -0.0925, "mean_absolute_difference_as_percent_of_the_mean_size": 7.0, "mean_absolute_difference_in_changes_between_members_as_percent_of_their_mean_size": 41.8}, "r²SCAN-D4 against ωB97M-V": {"on_each_member's_sign": {"agree": 4, "disagree": 0}, "on_each_pair's_order": {"agree": 5, "disagree": 1}, "mean_difference": -0.148, "mean_absolute_difference_as_percent_of_the_mean_size": 11.0, "mean_absolute_difference_in_changes_between_members_as_percent_of_their_mean_size": 64.5}, "B2GP-PLYP-D3(BJ) against ωB97M-V": {"on_each_member's_sign": {"agree": 4, "disagree": 0}, "on_each_pair's_order": {"agree": 6, "disagree": 0}, "mean_difference": 0.153, "mean_absolute_difference_as_percent_of_the_mean_size": 5.8, "mean_absolute_difference_in_changes_between_members_as_percent_of_their_mean_size": 25.9}, "CCSD(T) against ωB97M-V": {"on_each_member's_sign": {"agree": 4, "disagree": 0}, "on_each_pair's_order": {"agree": 6, "disagree": 0}, "mean_difference": 0.0675, "mean_absolute_difference_as_percent_of_the_mean_size": 3.4, "mean_absolute_difference_in_changes_between_members_as_percent_of_their_mean_size": 20.8}}}]}